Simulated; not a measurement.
{"what": "The passage of one Mo atom through monolayer 1H-MoS₂ with three empty S columns about one ring.", "series": ["Metals through monolayer 1H-MoS₂ with three empty S columns about one ring (the metal changes)", "Mo through openings in monolayer 1H-MoS₂ (the opening changes)"], "method": "Plane-wave PAW DFT in our DFT code, with a smooth cutoff about 450 eV, Gaussian smearing of 0.01 eV, a dipole correction and a search for lower electronic states at each minimum and top. Structures, and every value that names no other method, are from r²SCAN+rVV10 on Γ alone, at its own lattice constant. The values of HSE06+rVV10, rev-vdW-DF2, RPBE are single points at those structures, and not their own minima or saddles. HSE06's rVV10 has our DFT code's own fitted damping. RPBE has no dispersion. Each value under energies includes the change that r²SCAN+rVV10 gave on a Γ-centred 3×3 k-mesh. The periodic cell is neutral, with one guest, and the sheet free-standing, with no substrate, metal film or field. Energies are static, with no zero-point or thermal terms, and with collinear spin and no spin–orbit coupling.", "search": "The learned potential PET-MAD-S 1.6 proposed the structures: it dropped the atom on up to ten spots of each face (or of one, where they're alike) and put it at 16 random places in the sheet, all within 2.4 Å of the defect's middle, and relaxed 6 ways through, of which 2 had their minima relaxed in DFT. The minima and tops given here were then relaxed in r²SCAN+rVV10, with every atom free and the cell fixed, the tops by a climbing elastic band. The atom was also dropped into the widest channel in r²SCAN+rVV10 itself. The path is the lowest over all those hops, which may be joined through copies by symmetry. Hops that looked far lower than the highest weren't climbed. No path was tried on which the atom stays behind in place of one of the sheet's, so a lower route may exist. The landings and the path were chosen on the coarser k-mesh. In choosing the deepest minimum, one more within 0.15 eV of the lowest was also compared on the finer one.", "lab_check": "The barriers are unchecked, as we found no measured one for a metal's passage through a known opening. Against related measurements, mostly on supported sheets or bulk crystals, r²SCAN+rVV10 missed two of our marks. Taking a top under the free atom's energy plus 0.3 eV as passable, it gave 4 of 5 reported outcomes (3 of them inferred with DFT's help), but not the only one that was blocked, Au at bilayer silica. For K on graphene it gave a binding 46% (0.46 eV) stronger, and a height just over 7% lower, than those on graphite, against marks of 25% and 7%. It met our marks on 6 bond lengths in graphene's holes (1.2% off on average; 4 are EXAFS fits of N-doped carbon powders) and on adatoms' sites and magnetism (5 of 6 right, but not Co's site).", "known_errors": "The search can miss a lower path or minimum. A second one, with other random starts and twice the effort, moved 5 of 58 random cases' barriers by over 0.1 eV: one down by 0.4 eV (53%), and four up by 8 to 14%. Another learned potential led DFT to a barrier over 0.1 eV lower in 2 of 27 (by 4 to 5%), and to such a deeper minimum in 1 of 28 (by 7% of its binding). Cells about twice as large moved 10 barriers by 0.05 eV on average (1.5% of their mean, but 45% of the smallest), and their binding energies by up to 7%, though the cases that depend most on the k-mesh weren't among them. In 4 cases VASP, on the same structures, differed by up to 0.02 eV in the barrier (at most 8%) and up to 0.13 eV in the binding energy (29% of that one).", "definitions": "A minimum counts if the guest has pulled none of the sheet's atoms from its place and lies within 3.2 Å of the defect's axis, or else only where no other was found. A landing is the lowest such one that an atom dropped from that side relaxed into, which can lie within the sheet, or at which the proposed paths stopped at over 2.1 Å from the middle on that side, if the way from there has the same top. A barrier is the path's top over that landing, so it leaves out the energy to get away again afterwards. The binding energy is the free atom's and the empty sheet's, less that of the deepest minimum that counts, which needn't lie on the path. A height is over the sheet's middle plane, as that lies about the atom. The solid metal is bcc Mo.", "empty_sheet": {"cell": "Mo27S48", "unstrained_lattice_constant_A": 3.172, "faces_are_alike": true, "widest_straight_channel_radius_to_the_nuclei_A": 1.84, "cell_moment_muB": {"r²SCAN+rVV10": 2.0, "HSE06+rVV10": 2.0, "rev-vdW-DF2": 0.0, "RPBE": 2.0}, "highest_filled_and_lowest_empty_level_from_the_upper_vacuum_eV": {"r²SCAN+rVV10": [-5.76, -5.4], "HSE06+rVV10": [-6.04, -5.14]}, "about": "This is the lowest form that was found from starts near the plain cut. One whose atoms have hopped to other sites could be lower.", "largest_move_as_the_opening_relaxed_A": 0.34}, "free_atom_moment_muB": {"r²SCAN+rVV10": 6.0, "HSE06+rVV10": 6.0, "rev-vdW-DF2": 6.0, "RPBE": 6.0}, "outcome": "In r²SCAN+rVV10 the opening holds the atom 4.2 eV more tightly than the perfect sheet does, so getting away costs more than passing.", "energies": {"barrier_from_above_eV": {"r²SCAN+rVV10": 1.91, "HSE06+rVV10": 1.89, "rev-vdW-DF2": 1.78, "RPBE": 2.07}, "binding_energy_eV": {"r²SCAN+rVV10": 5.38, "HSE06+rVV10": 5.24, "rev-vdW-DF2": 6.38, "RPBE": 5.1}, "top_over_the_free_atom_eV": {"r²SCAN+rVV10": -3.47, "HSE06+rVV10": -3.35, "rev-vdW-DF2": -4.6, "RPBE": -3.03}, "deepest_minimum_over_the_solid_metal_eV": {"r²SCAN+rVV10": 0.61}, "top_over_the_solid_metal_eV": {"r²SCAN+rVV10": 2.52}, "deepest_minimum_over_an_adatom_on_the_perfect_sheet_eV": {"r²SCAN+rVV10": -4.2, "HSE06+rVV10": -4.03, "rev-vdW-DF2": -4.67, "RPBE": -4.28}, "top_over_an_adatom_on_the_perfect_sheet_eV": {"r²SCAN+rVV10": -2.29, "HSE06+rVV10": -2.14, "rev-vdW-DF2": -2.89, "RPBE": -2.21}}, "agreement": {"barrier_from_above": "The 4 functionals span 0.29 eV (15% of r²SCAN+rVV10's value), and agree on the sign.", "binding_energy": "The 4 functionals span 1.28 eV (24% of r²SCAN+rVV10's value), and agree on the sign.", "top_over_the_free_atom": "The 4 functionals span 1.57 eV (45% of r²SCAN+rVV10's value), and agree on the sign."}, "rates": {"about": "log₁₀ of the passages a second of an atom at the upper landing, by Arrhenius's law with an assumed, and not calculated, attempt frequency of 10¹³ per second. It leaves out getting away on the far side, and the atom's leaving by easier ways.", "at_100_C": {"r²SCAN+rVV10": -12.8, "HSE06+rVV10": -12.5, "rev-vdW-DF2": -11.0, "RPBE": -15.0, "spread_in_decades": 3.9}, "at_400_C": {"r²SCAN+rVV10": -1.3, "HSE06+rVV10": -1.2, "rev-vdW-DF2": -0.3, "RPBE": -2.5, "spread_in_decades": 2.2}}, "landing_from_above": {"height_A": 1.39, "nearest_neighbours_A": {"Mo": [2.44, 2.49, 2.52], "S": [2.58]}, "guest_hirshfeld_moment_muB": 0.0, "guest_bader_charge_e": 0.29, "sheet_bonds_opened": ["Mo–Mo from 2.84 to 3.59 Å"], "largest_move_of_a_sheet_atom_A": 0.74, "cell_moment_muB": {"r²SCAN+rVV10": 0.0, "HSE06+rVV10": 0.0, "rev-vdW-DF2": 0.0, "RPBE": 0.0}, "highest_filled_and_lowest_empty_level_from_the_upper_vacuum_eV": {"r²SCAN+rVV10": [-5.61, -4.87], "HSE06+rVV10": [-5.91, -4.75]}}, "top_of_the_path": {"height_A": -0.08, "nearest_neighbours_A": {"Mo": [2.31, 2.33, 2.41, 3.14]}, "guest_hirshfeld_moment_muB": 0.0, "guest_bader_charge_e": 0.34, "largest_move_of_a_sheet_atom_A": 0.93, "cell_moment_muB": {"r²SCAN+rVV10": 0.0, "HSE06+rVV10": 0.0, "rev-vdW-DF2": 0.0, "RPBE": 0.0}, "highest_filled_and_lowest_empty_level_from_the_upper_vacuum_eV": {"r²SCAN+rVV10": [-5.79, -5.48], "HSE06+rVV10": [-6.1, -5.44]}, "energy_of_bending_the_sheet_alone_eV": 1.87}, "path": {"about": "From above to below, in r²SCAN+rVV10, without the finer mesh. Energies count from the landing from above, and the images' include the smearing's entropy.", "steps": [{"minimum_eV": 0.0, "height_A": 1.39, "nearest_neighbours_A": {"Mo": [2.44, 2.49, 2.52], "S": [2.58]}}, {"hop": "climbed", "top_eV": 0.05, "images_height_A": [1.39, 1.38, 1.36, 1.34, 1.34], "images_eV": [0.0, 0.01, 0.02, 0.05, 0.05], "images_cell_moment_muB": [0, 0, 0, 0, 0]}, {"minimum_eV": 0.05, "height_A": 1.34, "nearest_neighbours_A": {"Mo": [2.45, 2.45, 2.52, 3.08]}}, {"hop": "not climbed, as it looked far lower than the highest"}, {"minimum_eV": 0.05, "height_A": 1.34, "nearest_neighbours_A": {"Mo": [2.45, 2.45, 2.52, 3.08]}}, {"hop": "climbed", "top_eV": 1.83, "images_height_A": [1.34, 1.25, 0.55, -0.08, -0.99, -1.36, -1.1], "images_eV": [0.05, 0.12, 1.48, 1.83, 0.86, 0.04, 0.67], "images_cell_moment_muB": [0.0, 0.0, 0.0, 0.0, 0.0, 0.0, 0.0], "its_dips_relaxed": [{"minimum_eV": 0.0, "height_A": -1.39, "nearest_neighbours_A": {"Mo": [2.44, 2.49, 2.52], "S": [2.58]}}]}, {"minimum_eV": 0.67, "height_A": -1.1, "nearest_neighbours_A": {"Mo": [2.16, 2.67, 2.87], "S": [2.37]}}, {"hop": "climbed", "top_eV": 0.67, "images_height_A": [-1.1, -1.17, -1.29, -1.35, -1.39, -1.37, -1.34], "images_eV": [0.67, 0.67, 0.64, 0.31, 0.02, 0.01, 0.05], "images_cell_moment_muB": [0.0, 0.0, 0.0, 0.0, 0.0, 0.0, 0.0]}, {"minimum_eV": 0.05, "height_A": -1.34, "nearest_neighbours_A": {"Mo": [2.45, 2.45, 2.52, 3.08]}}, {"hop": "not climbed, as it looked far lower than the highest"}, {"minimum_eV": 0.05, "height_A": -1.34, "nearest_neighbours_A": {"Mo": [2.45, 2.45, 2.52, 3.08]}}, {"hop": "a copy of another by symmetry", "top_eV": 0.05, "images_height_A": [-1.34, -1.34, -1.36, -1.38, -1.39], "images_eV": [0.05, 0.05, 0.02, 0.01, 0.0], "images_cell_moment_muB": [0, 0, 0, 0, 0]}, {"minimum_eV": 0.0, "height_A": -1.39, "nearest_neighbours_A": {"Mo": [2.44, 2.49, 2.52], "S": [2.58]}}], "crosses_this_far_from_the_axis_A": 1.6, "higher_paths_tops_eV": [1.99]}, "structures": {"about": "Cartesian positions in Å, from r²SCAN+rVV10, of the guest and of 24 of the sheet's atoms about its way.", "cell": [[14.276, 8.242, 0.0], [-14.276, 8.242, 0.0], [0.0, 0.0, 17.0]], "empty": ["Mo 4.66 -0.88 0.00", "Mo 3.05 1.74 0.00", "S 4.67 0.93 1.55", "S 4.67 0.93 -1.55", "Mo 0.00 1.65 0.00", "S 0.00 3.32 1.59", "S 0.00 3.32 -1.59", "Mo -3.07 -3.56 0.00", "S -1.51 -4.49 1.54", "S -1.51 -4.49 -1.54", "Mo 0.00 -3.51 0.00", "S 1.51 -4.49 1.54", "S 1.51 -4.49 -1.54", "Mo -1.57 -0.68 0.00", "Mo 3.07 -3.56 0.00", "Mo 1.57 -0.68 0.00", "S 2.95 -1.66 1.58", "S 2.95 -1.66 -1.58", "Mo -4.66 -0.88 0.00", "S -2.95 -1.66 1.58", "S -2.95 -1.66 -1.58", "S -4.67 0.93 1.55", "S -4.67 0.93 -1.55", "Mo -3.05 1.74 0.00"], "landing_from_above": ["Mo 1.42 0.53 1.31", "Mo 4.64 -0.86 -0.02", "Mo 3.11 1.81 0.01", "S 4.68 0.93 1.56", "S 4.69 0.93 -1.57", "Mo -0.36 1.61 -0.11", "S 0.00 3.28 1.55", "S -0.02 3.44 -1.61", "Mo -3.04 -3.55 0.03", "S -1.48 -4.49 1.55", "S -1.51 -4.50 -1.54", "Mo 0.07 -3.54 -0.03", "S 1.55 -4.52 1.53", "S 1.54 -4.57 -1.59", "Mo -1.48 -0.58 0.07", "Mo 3.10 -3.63 -0.06", "Mo 1.22 -1.21 -0.38", "S 2.77 -1.66 1.44", "S 3.08 -1.80 -1.70", "Mo -4.62 -0.85 0.03", "S -2.91 -1.65 1.62", "S -2.86 -1.63 -1.52", "S -4.67 0.95 1.58", "S -4.67 0.94 -1.54", "Mo -3.10 1.78 0.02"], "top_of_the_path": ["Mo 0.43 -1.55 -0.08", "Mo 4.74 -0.84 0.01", "Mo 3.43 1.89 0.03", "S 4.89 0.93 1.63", "S 4.87 0.93 -1.60", "Mo -0.30 1.50 -0.02", "S -0.04 3.27 1.54", "S -0.03 3.28 -1.56", "Mo -3.08 -3.61 -0.01", "S -1.61 -4.60 1.59", "S -1.60 -4.61 -1.60", "Mo -0.02 -3.83 0.00", "S 1.57 -4.57 1.59", "S 1.58 -4.57 -1.58", "Mo -1.78 -0.59 -0.04", "Mo 3.03 -3.56 0.01", "Mo 2.00 0.14 0.06", "S 2.91 -1.56 1.56", "S 2.85 -1.54 -1.53", "Mo -4.77 -0.86 -0.01", "S -3.05 -1.69 1.57", "S -3.08 -1.70 -1.63", "S -4.72 0.93 1.56", "S -4.73 0.94 -1.57", "Mo -3.12 1.74 -0.01"]}, "run_times": ["relaxation with r²SCAN+rVV10 in our DFT code (3 atoms): 6 s on 8 vCPUs (AMD EPYC).", "starting structures, relaxed by the learned potential PET-MAD-S 1.6 (75 atoms): 55 s on 4 vCPUs (AMD EPYC).", "r²SCAN+rVV10 relaxations in our DFT code, with searches for lower electronic states, 28 runs (75 to 76 atoms): 356 to 1,330 s each on 16 vCPUs (AMD EPYC, Intel Xeon).", "a search for resting places and paths, by the learned potential PET-MAD-S 1.6 (76 atoms): 861 s on 8 vCPUs (AMD EPYC).", "r²SCAN+rVV10 climbing elastic band in our DFT code, with a search for lower electronic states at its top, 4 runs (76 atoms): 198 to 2,651 s each on 16 vCPUs (AMD EPYC, Intel Xeon).", "single points in our DFT code, with searches for lower electronic states, by r²SCAN+rVV10, rev-vdW-DF2, RPBE, 5 runs (1 to 76 atoms): 29 to 1,138 s each on 16 vCPUs (AMD EPYC, Intel Xeon, Intel Xeon 6975P-C).", "HSE06+rVV10 single point in our DFT code, started from r²SCAN+rVV10's, with searches for lower electronic states, 4 runs (1 to 76 atoms): 16 to 86 s each on one H200.", "single points in our DFT code, with searches for lower electronic states, by r²SCAN+rVV10 (75 atoms): 563 s on 16 vCPUs (Intel Xeon).", "r²SCAN+rVV10 relaxation of the solid metal in our DFT code (1 atoms): 9 s on 8 vCPUs (AMD EPYC)."]}